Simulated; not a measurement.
{"formula": "BaZnAm2S5", "space_group": "I4/mcm", "property": "Bader charges", "method": {"name": "r²SCAN, with Bader's analysis of the density", "program": "our DFT code", "known_error": "In our tests on over 100 crystals, our DFT code's and VASP's mean charges of an element differed by 0.01 e in the median, and by about 0.3 e at most, in perchlorates, where our DFT code's match a calculation with all the electrons."}, "notes": ["A Bader charge is not an oxidation state: in a salt it's usually smaller, and in an alloy it also counts how the atoms share the space.", "Our own script averages the atoms' charges, and gives any maximum of the density on a bond between two like atoms of a non-metal or metalloid to those atoms.", "Electrons between the atoms, as in an electride, count as an atom's unless the density has a maximum there.", "The values leave out spin–orbit coupling.", "The remaining notes are on the crystal's structure and ground state.", "Nearly all the compounds of Am from which the hull is built are copies of like elements' compounds, so a missing competing phase is likelier than usual.", "A partly filled 5f shell has several states in r²SCAN, and a calculation can end in one that is up to 0.1 eV per atom above the lowest, with another gap and another ranking of the magnetic orders. In our tests against measurement, r²SCAN bound trivalent americium too weakly, by about 0.8 eV for each Am atom, and tetravalent by 0.4. So it can make americium divalent where it really isn't.", "The ground state's moments on americium are the spins alone, without the orbital moments that spin–orbit coupling brings. In trivalent americium, the usual kind, the orbital moment cancels the spin, so americium may really have no moment.", "r²SCAN puts the filled 5f levels of americium too high and the empty ones too low, which can close a gap, and then makes its magnetic order unreliable.", "r²SCAN can give a metal moments that are too large, or that the real one lacks, and can choose the wrong order."], "caution": "The crystal's structure or ground state is in some doubt; see the notes after the results.", "structure": {"cell": {"a": 7.779, "c": 13.682}, "sites": [["Ba", "4a", 0, 0, 0.25], ["Zn", "4b", 0, 0.5, 0.25], ["Am", "8h", 0.1641, 0.6641, 0], ["S", "4c", 0, 0, 0], ["S", "16l", 0.1509, 0.6509, 0.3654]], "relaxed_in": "r²SCAN", "starting_structure": "a guess, made by putting other elements into another crystal's structure, with its cell estimated from like compounds, by learned potentials and a fit to DFT's volumes"}, "values": {"mean_charges_e": {"Ba": 1.52, "Zn": 0.93, "Am": 1.74, "S": -1.19}, "mean_basin_volumes_Å3": {"Ba": 25.7, "Zn": 12.3, "Am": 19.5, "S": 26.0}}, "ground_state": {"method": "r²SCAN", "program": "our DFT code", "energy_above_hull_meV_per_atom": 44, "magnetic_order": "ferromagnetic"}, "notes_on_the_results": {"notes": ["The remaining notes are on the crystal's structure and ground state.", "Spin–orbit coupling takes the ground state's density of states at the Fermi level from 0.62 to 0.92 per eV per atom. So large a change may come from a sharp peak, and is then unreliable."]}, "run_times": {"this_property": ["Our DFT code, r²SCAN single point with Bader charges (18 atoms, 256 k-points, spin-polarised): 80 s on 16 vCPUs (Intel Xeon)."]}}